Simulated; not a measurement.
{"molecule": "SnH2(OH2)", "what": "The cross section and rate for the ionisation of aquadihydridotin by electrons, with its polarisability, in the gas", "formula": "H4OSn", "ligands": {"OH2": "aqua"}, "about": "Each species is calculated as one molecule in vacuum, in its lowest form found. Molecules are chosen to fill series, and some have never been made.", "series": ["The ions of MH2(OH2), in the gas", "The ions of SnH2L (L neutral), in the gas"], "method": {"structure": "The lowest form found of the neutral, a singlet, from starts that the learned potential OrbMol-v2 proposed. It was relaxed in ωB97X-D3(BJ), in PySCF.", "cross_section": "The binary-encounter-Bethe (BEB) model of Kim and Rudd (Phys. Rev. A 50, 3954), a formula with no fitted constant, on the binding and kinetic energies of Hartree–Fock orbitals from PySCF 2.15.1. Those are in def2-TZVP. The level with the largest share (94%) of the orbital that ωB97X-D3(BJ)'s ion lacks is moved to ωB97M-V's vertical ionisation energy, as is any that lies above that, and the others keep Hartree–Fock's energies, which are often too deep. The rates depend strongly on those levels, so they're rougher than the peak. It's the total over all the ions that a collision gives, but leaves out excitation followed by autoionisation. Orbitals of like energies are listed together. Atoms beyond Ne have that basis uncontracted, and SBKJC core potentials, after Huo and Kim (Chem. Phys. Lett. 319, 576). Ionisation from those cores is left out.", "on_G₀W₀'s_levels": "The same sum, on ωB97X-D3(BJ)'s orbitals in that basis, with their binding energies from PySCF's G₀W₀ (density-fitted, by analytic continuation), and with no level moved. Each estimates a band of the photoelectron spectrum, without spin–orbit coupling, though beyond about 20 eV a real band often breaks up into satellites. Levels that DFT puts deeper than 40 eV only keep DFT's energies, and are marked so. A level's make-up is Löwdin's, in the free atoms' orbitals.", "dipole_and_polarisability": "ωB97M-V without its VV10 term, in PySCF, with all electrons in x2c-TZVPPall and diffuse functions. The polarisability is the electronic part alone, from the dipole in small static fields."}, "checks_against_measurements": ["On 13 measured peak cross sections of main-group molecules (etchants, CO2 and halides of Si, Ga, Ge and Sn), BEB on Hartree–Fock's levels is off by a mean of 1.54 Å² (20.6%), and it misses the limits that were set beforehand (20% in values, 50% in their differences, and 85% of those with the right sign). Its mean signed error is -9.8%, and its largest is 3.71 Å². Its differences between related molecules are 38% off, and 10 of the 11 that are clearly not zero have the right sign. On those 13, BEB on G₀W₀'s levels is off by 22.7%, and misses the limits too. On 7 more (alcohols, oxides of nitrogen and C2H2), which are too few to judge, the two are off by 12.5% and 20.6%, or 16.1% and 19.5% with a rough value for SiMe4.", "The rates, and the cross sections away from the peak, aren't checked.", "On 240 measured photoelectron bands up to 20 eV, of 50 small closed-shell molecules with no metal (matched in order), G₀W₀ is off by a mean of 0.24 eV (1.6%) and at most 1.0 eV, which passes the limit of 3% that was set beforehand. On 58 measured first bands of closed shells, many with heavy atoms, G₀W₀ is off by a mean of 0.15 eV (1.3%) and at most 0.5 eV, which passes the limit of 3% that was set beforehand. Radicals' aren't checked.", "On 16 measured polarisabilities (of hydrides, halides, three metallocenes and OsO4), ωB97M-V is off by a mean of 0.31 Å³ (3.6%), which passes the limit of 6% that was set beforehand, as do its trends. It had no case like this one, so this counts as unchecked."], "vertical_ionisation_energy_eV": {"ωB97M-V": 8.24, "PBE0-D3(BJ)": 8.17, "r²SCAN-D4": 8.14, "B2GP-PLYP-D3(BJ)": 8.25, "CCSD(T)": 8.31}, "Hartree–Fock_orbitals_[binding_eV,kinetic_eV,electrons]": [[8.0, 10.0, 2, "moved to the ionisation energy"], [10.8, 12.2, 2], [14.7, 37.2, 2], [17.0, 42.0, 2], [18.2, 46.8, 2], [21.3, 49.1, 2], [38.6, 71.4, 2], [561.4, 794.4, 2]], "BEB_cross_section_Å²": {"10 eV": 0.67, "12 eV": 1.56, "15 eV": 2.84, "20 eV": 4.57, "30 eV": 6.64, "50 eV": 7.77, "70 eV": 7.7, "100 eV": 7.13, "200 eV": 5.33, "500 eV": 3.01, "1000 eV": 1.8}, "its_peak": {"eV": 56, "Å²": 7.81}, "BEB_rate_coefficient_for_Maxwellian_electrons_m³_per_s": {"kT = 2 eV": {"value": 7.6e-16, "with_the_methods'_highest_and_lowest_ionisation_energies": [7.2e-16, 8e-16]}, "kT = 3 eV": {"value": 4.2e-15, "with_the_methods'_highest_and_lowest_ionisation_energies": [4.1e-15, 4.4e-15]}, "kT = 5 eV": {"value": 1.9e-14, "with_the_methods'_highest_and_lowest_ionisation_energies": [1.9e-14, 2e-14]}, "kT = 10 eV": {"value": 7.5e-14, "with_the_methods'_highest_and_lowest_ionisation_energies": [7.4e-14, 7.6e-14]}}, "on_G₀W₀'s_levels": {"G₀W₀_levels_[binding_eV,kinetic_eV,electrons,make-up]": [[8.2, 10.7, 2, "55% Sn 5p, 24% Sn 5s"], [10.4, 12.4, 2, "64% H 1s, 34% Sn 5p"], [13.5, 50.0, 2, "72% O 2p"], [15.7, 45.7, 2, "59% O 2p"], [16.6, 31.8, 2, "47% O 2p, 33% Sn 5s"], [20.3, 50.2, 2, "70% O 2p, 28% H 1s"], [34.0, 71.8, 2, "70% O 2s, 25% H 1s"], [524.8, 793.8, 2, "100% O 1s", "DFT's"]], "BEB_cross_section_Å²": {"10 eV": 0.658, "12 eV": 1.63, "15 eV": 2.99, "20 eV": 4.88, "30 eV": 7.08, "50 eV": 8.28, "70 eV": 8.2, "100 eV": 7.59, "200 eV": 5.67, "500 eV": 3.2, "1000 eV": 1.91}, "its_peak": {"eV": 56, "Å²": 8.32}, "BEB_rate_coefficient_for_Maxwellian_electrons_m³_per_s": {"kT = 2 eV": 7.8e-16, "kT = 3 eV": 4.4e-15, "kT = 5 eV": 2.1e-14, "kT = 10 eV": 7.9e-14}, "agreement": "Its first level, at 8.23 eV, is within 1% of ωB97M-V's vertical ionisation energy. Its peak is 6% above that on Hartree–Fock's levels, and its rate at kT = 3 eV is 4% above theirs."}, "in_ωB97M-V": {"dipole_moment_D": 2.59, "mean_polarisability_Å³": 8.85}, "atoms_in_ωB97X-D3(BJ)_Å": "Sn 0.000 0.000 0.000; H -0.825 -1.492 0.498; H 1.019 -0.032 1.455; O -1.611 0.969 1.596; H -2.142 0.204 1.849; H -1.078 1.181 2.370", "run_times": ["ωB97X-D3(BJ) relaxations of a neutral species, with its vibrations, and its single points in four functionals and with spin–orbit coupling, and its ions at that structure, its Hartree–Fock orbitals and its dipole in small fields, in PySCF (6 atoms): 169 s on 4 vCPUs (AMD EPYC).", "ωB97X-D3(BJ) single points of a neutral and its cation, with the neutral's Hartree–Fock orbitals and G0W0 levels, in PySCF (6 atoms): 14 s on 4 vCPUs (Intel Xeon)."]}